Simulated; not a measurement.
{"formula": "Fe3ZnGe", "space_group": "R-3m", "property": "magnetic ground state among collinear orders", "method": {"name": "r²SCAN", "program": "dft", "known_error": "On metals of V to Ni other than oxides and halides in our tests, it told rightly whether a magnet has a net moment or is an antiferromagnet in 82 of 96, made strong magnets' net moments 14% too large on average, and gave moments to 13 of 22 that have no magnetic order. Its competing phases and elements may have used any of our builds. Put on one zero, their energies agreed within 0.13 meV per atom in nine of ten, but about one magnetic run in fifty ended in another state."}, "notes": ["The moments are spins alone, and a site's is that within a sphere whose radius is about 0.4 of its atom's shortest bond.", "r²SCAN puts the magnetic metals Cr, Fe and Co too low in energy beside many of their compounds, so one that has been made can seem unstable, most of all where that element is among its competing phases.", "Plain r²SCAN's moments in the antiferromagnetic metals that we tested were about right where the measured ones are large, but 1 to 2 μB too high where those are about 2 μB or less. Plain r²SCAN also gives moments, small or large, to many metals that have no magnetic order."], "caution": "Some of these results are doubtful; see the notes after them.", "values": {"magnetic_order": "antiferromagnetic", "kind_of_order_is_decided_in_this_method": true, "net_moment_μB_per_formula_unit": 0.0, "site_moments_μB": {"Fe": [2.57, -2.57], "Zn": [0.09, -0.09]}, "list_of_orders": [{"order": "the ground state's order (spins opposed in none of the Fe–Fe pairs at 2.52 Å, none at 2.54 Å and all at 4.07 Å)", "energy_meV_per_magnetic_atom": -4.4}, {"order": "parallel spins", "energy_meV_per_magnetic_atom": 0}, {"order": "spins opposed in none of the Fe–Fe pairs at 2.52 Å, 2/3 at 2.54 Å and 2/3 at 4.07 Å", "energy_meV_per_magnetic_atom": 56}, {"order": "spins opposed in none of the Fe–Fe pairs at 2.52 Å, 2/3 at 2.54 Å and 1/3 at 4.07 Å", "energy_meV_per_magnetic_atom": 57}]}, "structure": {"cell": {"a": 5.074, "c": 18.356}, "sites": [["Fe", "18h", 0.167, 0.833, 0.2229], ["Zn", "6c", 0, 0, 0.1026], ["Ge", "6c", 0, 0, 0.3322]], "relaxed_in": "r²SCAN", "starting_structure": "a calculated one from the Alexandria database"}, "ground_state": {"method": "r²SCAN", "program": "dft", "energy_above_hull_meV_per_atom": 144}, "notes_on_the_results": {"notes": ["By their coarse meshes of k-points, the list's energies can be several meV off.", "Spins are parallel out to 3.58 Å, and opposed in all of the Fe–Fe pairs at 4.06 Å and in none at 4.39 Å. The spins form (001) layers 2.1 to 4.1 Å apart, two up and two down.", "This is the lowest state found from 15 collinear starts. The list's distances and energies, per Fe, are from rougher runs with fewer k-points, on the structure relaxed from parallel spins. With the two compared states relaxed and with the full k-points, this state lies 4.9 meV per Fe below parallel spins. The list leaves out further states, from +108 up."]}}